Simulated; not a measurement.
{"formula": "TmBe13", "space_group": "Fm-3c", "property": "surface energy and work function", "of": {"face": "(1 0 0)", "terminations": ["Tm, with 2 Be at 0.74 Å beneath it as cut", "2 Be, with 2 Be at 0.63 Å and 5 Be at 1.79 Å beneath it as cut"]}, "method": {"name": "r²SCAN on a slab", "program": "our DFT code", "known_error": "In our r²SCAN tests, work functions were 0.2 eV too low on average and up to 0.7 (37 faces of 16 crystals), and five elements' mean surface energies within 21% of measurement; compounds' are untested."}, "notes": ["The surface stress is rough: in our test on one face of a metal, it went from 0.8 to 1.9 N/m with the mesh and the thickness.", "The cut breaks 46.8 Tm–Be (2.98 Å) and 31.2 Be–Be (2.21 Å) bonds per nm², for the two new faces together.", "The slab's two sides differ, so its energy and stress are their means, and any pair of numbers is in the order of the terminations.", "The slab is bare and stoichiometric. A learned potential (PET-OMat) chose its cut and starting positions, from which r²SCAN relaxed it, with its middle held. A reconstruction may have been missed, and no other thickness was tried.", "The remaining notes are on the crystal's structure and ground state.", "Tm is calculated as trivalent, with its 4f electrons held in the core, so their moment and levels are left out. Its PAW file is pslibrary's, regenerated with an added f projector that was set by agreement with VASP."], "structure": {"cell": {"a": 10.132}, "sites": [["Tm", "8a", 0.25, 0.25, 0.25], ["Be", "8b", 0, 0, 0], ["Be", "96i", 0, 0.1144, 0.1768]], "relaxed_in": "r²SCAN", "starting_structure": "a calculated one from the Materials Project", "slab": {"atoms": 84, "thickness_A": 15.2, "surface_cell": {"a": 7.16, "b": 7.16, "gamma": 90.0}}}, "values": {"mean_surface_energy_J_per_m2": 2.43, "work_function_eV": [2.74, 5.0], "mean_tensile_surface_stress_averaged_over_directions_N_per_m": 1.2, "outer_atoms_move_out_from_slab_middle_A": [{"Tm": -0.15}, {"Be": -0.05}]}, "ground_state": {"method": "r²SCAN", "program": "our DFT code", "energy_above_hull_meV_per_atom": 0, "magnetic_order_without_4f_moments": "none"}, "notes_on_the_results": {"notes": ["Another cut of this face gives 2.36 J/m²."]}, "run_times": {"this_property": ["The learned potential PET-OMat, first guess at the structure, which DFT may not use (28 atoms): 18 s on 4 vCPUs (AMD EPYC).", "The learned potential PET-OMat, screening and relaxations of candidate slabs, 4 runs: from 75 s (at most 112 atoms, 1 face) to 5.0 min (at most 200 atoms, 5 faces) on 16 vCPUs (AMD EPYC), summing to 13 min.", "Our DFT code, r²SCAN relaxation in a fixed cell, 6 runs (cell with vacuum): from 24 s (84 atoms, 36 k-points, 4 steps) to 2.1 min (84 atoms, 24 k-points, 4 steps) on 16 vCPUs, summing to 6.9 min.", "Our DFT code, r²SCAN single point, 10 runs: from 28 s (28 atoms, 768 k-points) to 3.8 min (84 atoms, 48 k-points, cell with vacuum) on 16 vCPUs, summing to 15 min.", "Together these used 9.5 vCPU-hours.", "These runs were for 6 cuts of its faces together."]}}